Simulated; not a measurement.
{"formula": "ScTi2O5", "space_group": "Cc", "property": "refractive index and optical absorption", "method": {"name": "r²SCAN+U by independent particles, moved to HSE06's gap, without excitons, local fields, phonons or spin–orbit coupling", "program": "dft", "known_error": "We have no test on magnets, and in our tests on 54 other crystals with direct gaps over 1.2 eV, it missed the refractive index measured below the gap by 3% on average."}, "notes": ["HSE06 can hold up moments and open a false gap in a compound that is really a metal, as many with one d electron or a mixed valence are.", "The onsets share the error of HSE06's gap. In our tests on seven magnetic oxides of Ti or V, HSE06's gap was 0.9 to 2.2 eV wider than the measured one.", "The remaining notes are on the crystal's structure and ground state.", "r²SCAN+U can choose the wrong magnetic order, or give one to a crystal that really has none.", "A U can give moments to a compound with one d electron that really has none, as it does the metal SrVO₃, and VO₂, whose ions really pair.", "With a U, an order of the d orbitals can distort a crystal far more than it really does."], "caution": "Some of these results are doubtful; see the notes after them.", "structure": {"cell": {"a": 10.246, "b": 5.257, "c": 7.182, "beta": 111.27}, "sites": [["Sc", "4a", 0, 0.0037, 0], ["Ti", "4a", 0.1308, 0.4928, 0.2175], ["Ti", "4a", 0.3664, 0.0014, 0.7769], ["O", "4a", 0.0739, 0.3414, 0.9331], ["O", "4a", 0.1972, 0.1568, 0.6645], ["O", "4a", 0.3073, 0.3276, 0.3299], ["O", "4a", 0.4158, 0.1449, 0.0501], ["O", "4a", 0.493, 0.2875, 0.7489]], "relaxed_in": "r²SCAN+U (U = 1.4 eV on Ti)", "starting_structure": "a calculated one from the Alexandria database"}, "values": {"refractive_index_at_long_wavelengths": 2.39, "electronic_permittivity": 5.69, "refractive_index_at_589_nm": 2.33, "refractive_index_at_589_nm_by_polarisation": {"at 15° from c": 1.83, "along b": 2.27, "at 36° from a": 2.82}, "birefringence_at_long_wavelengths": 0.138, "birefringence_at_589_nm": 0.985, "abbe_number": null, "onset_of_direct_absorption_at_1_per_μm_eV": 1.56, "onset_above_band_gap_eV": 0.1, "onset_of_direct_absorption_at_10_per_μm_eV": 1.72, "direct_absorption_at_589_nm_per_μm": 15, "efficiency_of_an_ideal_solar_cell_0.5_μm_thick_by_direct_absorption_percent": 28.4}, "ground_state": {"method": "r²SCAN+U", "program": "dft", "energy_above_hull_meV_per_atom": 18, "magnetic_order": "ferromagnetic"}, "notes_on_the_results": {"notes": ["Every transition is moved up by 0.78 eV, which makes the least direct gap 1.54 eV, as in HSE06. The band gap in HSE06 is 1.46 eV, and without phonons nothing is absorbed between the two.", "The transition across r²SCAN+U's least direct gap, at Γ, is weak: its Kane energy 2|p|²/m is 0.05 eV, as a mean over polarisations. No transition at that point up to 3.0 eV higher has a mean Kane energy of 1 eV.", "Some polarisation reaches 1 per μm at 1.54 eV, and at 1.66 eV all of them do, a spread of 0.13 eV. The first polarisation lies along b and the last at 28° from c, 90° apart.", "Up to 9 eV, the mean ε₂, smoothed, has peaks of 5.7 at 1.8 eV, 0.79 at 3.2 eV, 0.56 at 3.9 eV and 6.4 at 8.2 eV.", "Light of 589 nm lies above the direct gap, so the index there is the real part of a complex one, which we haven't tested and which can change fast with the wavelength. The mean index rises by 0.0925 from 656 to 486 nm, for an Abbe number of 14.2, which doesn't count, since the crystal absorbs at or near those wavelengths.", "Sunlight (AM1.5G) offers 30.4 mA/cm² above the band gap of 1.46 eV, of which a film 500 nm thick on a mirror, with no reflection at its front, absorbs 26.5 by direct transitions. With only the radiative loss of a perfect absorber with that gap, a film's efficiency would be 28.4%. That is as uncertain as the absorption near the edge.", "The shift exceeds the gap that it corrects, so the strength of the absorption near the edge is uncertain. Where that absorption is strong, the index is uncertain too, even at long wavelengths. In a magnet one shift for all transitions is crude, and those within an ion's own shell, which colour many such crystals, are missing.", "The remaining notes are on the crystal's structure and ground state.", "The crystal's relaxation began in space group C2/c with 16 atoms in the primitive cell, and didn't keep that symmetry."]}, "run_times": {"this_property": ["HSE06 single point with band energies (16 atoms, 45 k-points, bands at 6 k-points, spin-polarised): 71 s on 16 vCPUs (AMD EPYC).", "r²SCAN+U single point with independent-particle optics, 2 runs (16 atoms, 245 k-points, spin-polarised): 63 s (1 k-point for the optics, 51 empty bands) and 8.0 min (73 empty bands) on 16 vCPUs (AMD EPYC).", "Together these used 2.7 vCPU-hours."]}}